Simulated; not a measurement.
{"formula": "Pd12PtAu3", "space_group": "P4/mmm", "property": "plasma frequency and Fermi velocity", "method": {"name": "r²SCAN", "program": "The DFT code and BoltzTraP2 26.3.1", "known_error": "In our tests on 28 metals, its plasma frequencies missed the measured ones by 13% in the median and were mostly too high, most of all in the magnets Fe and FeSn, at 1.7 and 2.6 times the measured."}, "notes": ["BoltzTraP2 interpolated the bands from 10008 irreducible k-points. The sums over the Fermi surface are at 300 K, without spin–orbit coupling. The plasma frequency is Drude's, unscreened. All electrons are taken to have one mean free path λ, which isn't calculated. Correlations that make electrons heavier are left out.", "These are the figures of the magnetic order that is given, and can change much with that order.", "The remaining notes are on the crystal's structure and ground state.", "The magnetic orders were compared without spin–orbit coupling, which is strong on Pt, and can change which is lowest."], "caution": "The crystal's structure or ground state is in some doubt; see the notes after the results.", "structure": {"cell": {"a": 3.956, "c": 15.786}, "sites": [["Pd", "1a", 0, 0, 0], ["Pd", "1b", 0, 0, 0.5], ["Pd", "2g", 0, 0, 0.2485], ["Pd", "4i", 0, 0.5, 0.1219], ["Pd", "4i", 0, 0.5, 0.3741], ["Pt", "1c", 0.5, 0.5, 0], ["Au", "1d", 0.5, 0.5, 0.5], ["Au", "2h", 0.5, 0.5, 0.2479]], "relaxed_in": "r²SCAN", "starting_structure": "a calculated one from the Alexandria database"}, "values": {"plasma_frequency_eV": 5.1, "rms_fermi_velocity_1e5_m_per_s": 3.67, "resistivity_times_mean_free_path_1e-16_ohm_m2": 9.47, "lowest_plasma_frequency_eV": 4.84, "highest_plasma_frequency_eV": 5.23, "resistivity_times_mean_free_path_along_best_axis_1e-16_ohm_m2": 8.85, "resistivity_times_mean_free_path_along_worst_axis_1e-16_ohm_m2": 11.0, "spin_polarisation_of_current_percent": 25}, "ground_state": {"method": "r²SCAN", "program": "dft", "energy_above_hull_meV_per_atom": 4, "magnetic_order": "ferromagnetic"}, "notes_on_the_results": {"notes": ["The plasma frequency is 5.23 eV in the ab plane and 4.84 along c, with a root mean square of 5.10.", "The resistivity times λ is 8.85 × 10⁻¹⁶ Ω m² in the ab plane and 11.0 along c, with a harmonic mean of 9.47.", "The mean plasma frequency is 4.03 eV for the majority spin and 3.13 eV for the minority spin, which add in squares. In these sums the two spins have 0.25 and 0.90 states per eV and atom, with root-mean-square velocities of 6.19 and 2.54 × 10⁵ m/s. With one relaxation time, the current's spin polarisation is 25%, in favour of the majority spin.", "The remaining notes are on the crystal's structure and ground state.", "DFT often gives a metal weak moments that the real one lacks, so this one's may not be real."]}, "run_times": {"this_property": ["r²SCAN single point with band energies, 78 runs (16 atoms, 864 k-points, spin-polarised): from 35 s (bands at 44 k-points) to 3.4 min (bands at 250 k-points) on 16 vCPUs, summing to 2.1 h.", "BoltzTraP2, band interpolation and Boltzmann transport, 5 runs (16 atoms): from 24 s (39 bands, 44 irreducible k-points) to 61 s (42 bands, 1,356 irreducible k-points) on 4 vCPUs (AMD EPYC), summing to 3.5 min.", "BoltzTraP2, band interpolation and Boltzmann transport, 2 runs (16 atoms, 42 bands): 2.0 min (3,750 irreducible k-points) and 9.3 min (10,008 irreducible k-points) on 32 vCPUs (AMD EPYC).", "Together these used 41 vCPU-hours."]}}